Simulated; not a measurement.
{"formula": "C13H8Cl2N6O2", "space_group": "P-1", "property": "effective masses", "method": {"name": "r²SCAN+rVV10 without spin–orbit coupling or phonons, as the bare bands' conductivity masses, averaged over each edge's carriers at 300 K", "program": "The DFT code and BoltzTraP2 26.3.1"}, "notes": ["A carrier's mass is the harmonic mean over directions.", "The distance to the next band is the least at one k-point, among the states within 0.1 eV of the edge.", "A density-of-states mass gives the effective density of states at 300 K, and can lie under the conductivity mass where a band isn't parabolic.", "Values are capped at 50 mₑ. A heavier mass is only rough, and the interpolation's noise can make it far too light.", "Coordinates of k are in the reciprocal axes of the conventional cell."], "caution": "The crystal's structure or ground state is in some doubt; see the notes after the results.", "structure": {"cell": {"a": 6.268, "b": 7.369, "c": 14.882, "alpha": 95.07, "beta": 97.23, "gamma": 90.49}, "sites": [["C", "2i", 0.0477, 0.1407, 0.4122], ["C", "2i", 0.0233, 0.2525, 0.9462], ["C", "2i", 0.0791, 0.7572, 0.8757], ["C", "2i", 0.096, 0.6608, 0.4386], ["C", "2i", 0.1175, 0.2881, 0.5634], ["C", "2i", 0.1159, 0.3238, 0.1066], ["C", "2i", 0.1734, 0.8219, 0.039], ["C", "2i", 0.164, 0.8032, 0.5911], ["C", "2i", 0.1897, 0.1875, 0.4902], ["C", "2i", 0.1665, 0.3262, 0.018], ["C", "2i", 0.2225, 0.8267, 0.9514], ["C", "2i", 0.237, 0.7054, 0.5171], ["C", "2i", 0.2962, 0.8438, 0.7593], ["H", "2i", 0.0041, 0.71, 0.7403], ["H", "2i", 0.1016, 0.0584, 0.3556], ["H", "2i", 0.1509, 0.5851, 0.3804], ["H", "2i", 0.2869, 0.8771, 0.096], ["H", "2i", 0.317, 0.3883, 0.0073], ["H", "2i", 0.3537, 0.1418, 0.4942], ["H", "2i", 0.3736, 0.8861, 0.9396], ["H", "2i", 0.4023, 0.6621, 0.5218], ["O", "2i", 0.2418, 0.4045, 0.258], ["O", "2i", 0.4256, 0.4927, 0.1559], ["N", "2i", 0.1234, 0.7657, 0.788], ["N", "2i", 0.2703, 0.4122, 0.1772], ["N", "2i", 0.3113, 0.8543, 0.6697], ["N", "2i", 0.4037, 0.0295, 0.255], ["N", "2i", 0.4742, 0.9166, 0.8069], ["N", "2i", 0.504, 0.9349, 0.6635], ["Cl", "2i", 0.0876, 0.2572, 0.8368], ["Cl", "2i", 0.2999, 0.3551, 0.6581]], "relaxed_in": "r²SCAN+rVV10", "starting_structure": "a measured one from the Crystallography Open Database"}, "values": {"electron_mass_mₑ": 13, "electron_masses_by_direction_mₑ": {"at 3° from b": 6.1, "at 2° from a": 14, "normal to the ab plane": "over 50"}, "electron_density_of_states_mass_mₑ": 7.3, "effective_density_of_conduction_states_at_300_K_per_cm3": 5e+20, "conduction_bottom_at": "zone-boundary point k = (0, 0, 0.5)", "distance_to_the_next_conduction_band_eV": 0.03, "hole_mass_mₑ": 27, "hole_masses_by_direction_mₑ": {"at 2° from the normal to the ac plane": 18, "along c": 22, "normal to the bc plane": "over 50"}, "hole_density_of_states_mass_mₑ": 12, "effective_density_of_valence_states_at_300_K_per_cm3": 1.1e+21, "valence_top_at": "zone-boundary point k = (0.5, −0.5, 0)", "distance_to_the_next_valence_band_eV": 0.05}, "ground_state": {"method": "r²SCAN+rVV10", "program": "dft", "energy_above_hull_meV_per_atom": 430, "magnetic_order": "none"}, "notes_on_the_results": {"notes": ["Electrons, whose edge lies at the zone-boundary point k = (0, 0, 0.5): 6.07 mₑ at 3° from b, 14.3 at 2° from a and 310 normal to the ab plane, with a harmonic mean of 12.6. Their density-of-states mass, with all bands and valleys, is 7.30 mₑ. At the edge's own wavevector, the next band lies 0.21 eV higher. Among the states within 0.1 eV of the edge, that vertical distance falls to about 0.03 eV.", "Holes, whose edge lies at the zone-boundary point k = (0.5, −0.5, 0): 17.5 mₑ at 2° from the normal to the ac plane, 22.3 along c and 110 normal to the bc plane, with a harmonic mean of 27.0. Their density-of-states mass, with all bands and valleys, is 12.4 mₑ. At the edge's own wavevector, the next band lies 0.20 eV lower. Among the states within 0.1 eV of the edge, that vertical distance falls to about 0.05 eV.", "The remaining notes are on the crystal's structure and ground state.", "Its volume ends 7% smaller than in the measured structure from which it began. The calculation leaves out thermal and zero-point expansion.", "In our tests on crystals of molecules, so narrow a gap in r²SCAN+rVV10 was typically 25 to 40% narrower than HSE06's, which may itself be too narrow."], "on_the_method": {"known_error": "We have no test on crystals of molecules or on bands as narrow as its electrons' and holes', whose masses depend strongly on the functional, and whose real carriers often hop as small polarons."}}, "run_times": {"this_property": ["r²SCAN+rVV10 single point with band energies, 4 runs (62 atoms, 18 k-points): from 26 s (bands at 50 k-points) to 2.7 min (bands at 320 k-points) on 16 vCPUs (Intel Xeon), summing to 6.8 min.", "BoltzTraP2, band interpolation and Boltzmann transport (62 atoms, 4 bands, 150 irreducible k-points): 3 s on 4 vCPUs (AMD EPYC).", "Together these used 1.8 vCPU-hours."]}}